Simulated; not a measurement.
{"series": "Loss of OH from Ge(OH)ₙF₄₋ₙ as a radical, in the gas", "what_changes": "the number of OH ligands, n", "about": "These values are gathered from the members' own records, and the series may have further members that aren't given here. A pair of members is compared in the methods that have both. The methods disagree on it if two put it in opposite orders, each by more than any stated margin, and it's otherwise too close to tell if one is within that margin. Signs are counted likewise. A percentage is null where the mean size is within the margin. Agreement between methods doesn't show that they're right.", "quantities": [{"quantity": "the reaction's enthalpy at 298 K, in kJ/mol", "methods_and_checks": ["Single points, in Gaussian bases, on PBE0-D3(BJ) structures, with shared vibrational and spin–orbit terms. CCSD(T) is in a triple-zeta basis, with MP2's correction to quadruple zeta. A member may never have been made. The check that follows covers only the members that are marked as within it. On 36 measured main-group bond enthalpies (nearly all to H, halogens or alkyls, and none of them to Ga or In), ωB97M-V is off by a mean of 10 kJ/mol (3.1%), and passes the marks that were set beforehand."], "members": [{"member": "GeF3(OH)", "ωB97M-V": 424.9, "PBE0-D3(BJ)": 416.6, "r²SCAN-D4": 413.9, "ωB97M(2)": 436.9, "CCSD(T)": 444.9}, {"member": "GeF2(OH)2", "ωB97M-V": 428.4, "PBE0-D3(BJ)": 418.9, "r²SCAN-D4": 415.3, "ωB97M(2)": 440.2, "CCSD(T)": 447.0}, {"member": "GeF(OH)3", "ωB97M-V": 429.1, "PBE0-D3(BJ)": 418.5, "r²SCAN-D4": 413.6, "ωB97M(2)": 440.4, "CCSD(T)": 446.4}, {"member": "Ge(OH)4", "ωB97M-V": 434.2, "PBE0-D3(BJ)": 422.8, "r²SCAN-D4": 417.8, "ωB97M(2)": 445.3, "CCSD(T)": 450.0}], "agreement": {"margin": 4.0, "all methods": {"on_each_member's_sign": {"agree": 4, "disagree": 0}, "on_each_pair's_order": {"agree": 0, "disagree": 0, "too_close_to_tell": 6}}, "PBE0-D3(BJ) against ωB97M-V": {"on_each_member's_sign": {"agree": 4, "disagree": 0}, "on_each_pair's_order": {"agree": 2, "disagree": 0, "too_close_to_tell": 4}, "mean_difference": -9.95, "mean_absolute_difference_as_percent_of_the_mean_size": 2.3, "mean_absolute_difference_in_changes_between_members_as_percent_of_their_mean_size": 36.4}, "r²SCAN-D4 against ωB97M-V": {"on_each_member's_sign": {"agree": 4, "disagree": 0}, "on_each_pair's_order": {"agree": 1, "disagree": 0, "too_close_to_tell": 5}, "mean_difference": -14.0, "mean_absolute_difference_as_percent_of_the_mean_size": 3.3, "mean_absolute_difference_in_changes_between_members_as_percent_of_their_mean_size": 65.0}, "ωB97M(2) against ωB97M-V": {"on_each_member's_sign": {"agree": 4, "disagree": 0}, "on_each_pair's_order": {"agree": 3, "disagree": 0, "too_close_to_tell": 3}, "mean_difference": 11.5, "mean_absolute_difference_as_percent_of_the_mean_size": 2.7, "mean_absolute_difference_in_changes_between_members_as_percent_of_their_mean_size": 11.2}, "CCSD(T) against ωB97M-V": {"on_each_member's_sign": {"agree": 4, "disagree": 0}, "on_each_pair's_order": {"agree": 1, "disagree": 0, "too_close_to_tell": 5}, "mean_difference": 17.9, "mean_absolute_difference_as_percent_of_the_mean_size": 4.2, "mean_absolute_difference_in_changes_between_members_as_percent_of_their_mean_size": 48.6}}}, {"quantity": "the length of the bond that breaks, in Å", "methods_and_checks": ["Relaxed in PBE0-D3(BJ), in the DFT code. On 33 measured gas-phase bond lengths, PBE0-D3(BJ) is off by a mean of 0.009 Å (0.5%), and passes the marks that were set beforehand."], "members": [{"member": "GeF3(OH)", "PBE0-D3(BJ)": 1.723}, {"member": "GeF2(OH)2", "PBE0-D3(BJ)": 1.727}, {"member": "GeF(OH)3", "PBE0-D3(BJ)": 1.74}, {"member": "Ge(OH)4", "PBE0-D3(BJ)": 1.75}]}]}